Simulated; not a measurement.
{"formula": "HfPdSi", "space_group": "P-62m", "property": "optical response and colour of a metal", "method": {"name": "r²SCAN", "program": "dft", "known_error": "In our tests on 21 metals, its reflectance near 633 nm missed the measured one by 4 percentage points in the median, but by 19 to 28 in copper, TiN and AuAl₂, and in an earlier test by 38 in VN."}, "notes": ["The spectrum is that of independent particles, without local fields or spin–orbit coupling. The free electrons' damping isn't calculated, but taken as 0.1 eV. The transitions between bands are smeared by 0.1 eV, and their lifetimes, which would smooth peaks and dips, are left out.", "A reflectance is a flat surface's at normal incidence, and the colour is that of its mirror reflection in daylight. They and ε are means over polarisations. The film is free-standing and has that mean ε, and the sunlight is AM1.5G. The sphere is far smaller than the wavelength, and a value for a range is a mean over photon energy.", "The lowest plasmon is taken as the first energy at which ε₁ rises through zero with an ε₂ under 2, or under 5 if that zero is sharp. The strongest peak of energy loss can lie far higher. Over 8 eV ε₁ often grazes zero, so the plasmon can be many eV wide, and another zero could have counted. Its energy hasn't been tested against measurement."], "values": {"unscreened_plasma_energy_of_free_electrons_eV": 1.61, "least_unscreened_plasma_energy_over_polarisations_eV": 1.35, "polarisation_of_plasmon_and_onset": "along c", "lowest_plasmon_eV": 17.71, "interband_onset_eV": null, "reflectance_percent": {"450 nm": 46, "550 nm": 47, "633 nm": 49, "650 nm": 49}, "permittivity_at_633_nm": {"ε1": 5.7, "ε2": 18}, "interband_ε2": {"0.5 eV": 42, "0.75 eV": 36, "1 eV": 33, "1.25 eV": 26, "1.5 eV": 21, "2 eV": 18, "3 eV": 17, "5 eV": 10}, "colour_CIELAB": {"L*": 75, "a*": 1, "b*": 2, "C*": 2}, "sunlight_absorbed_by_an_opaque_piece_percent": 49, "daylight_through_a_10_nm_film_percent": 26, "width_of_hyperbolic_range_eV": 0.0, "absorption_of_a_small_sphere_in_water_um2_per_um3": {"400 to 700 nm": 13, "700 to 1350 nm": 5.0}, "mean_interband_ε2_from_800_to_2500_nm": 32}, "structure": {"cell": {"a": 6.587, "c": 3.856}, "sites": [["Hf", "3f", 0.415, 0, 0], ["Pd", "3g", 0.7444, 0, 0.5], ["Si", "1a", 0, 0, 0], ["Si", "2d", "1/3", "2/3", 0.5]], "relaxed_in": "r²SCAN", "starting_structure": "a calculated one from the Open Quantum Materials Database"}, "ground_state": {"method": "r²SCAN", "program": "dft", "energy_above_hull_meV_per_atom": 50, "magnetic_order": "none"}, "notes_on_the_results": {"notes": ["The free electrons' plasma energy is 1.61 eV (1.3 across c and 2.0 along c). The plasmon is given for light polarised along c, where the crystal conducts best. That polarisation's ε₁ first rises through zero at 0.29 eV, but with an ε₂ of 55 that is too damped to count as a plasmon. The lowest zero that is sharp, or has little loss, is the plasmon at 17.71 eV.", "For light polarised along c, the ε₂ of the transitions between bands is already over 1 at 0.3 eV, the lowest energy that is looked at, so no onset is given. A clear window, in which it stays under 1 just above the plasmon, is looked for only where the plasmon lies under 5 eV.", "At 633 nm, by axis, ε is 9.7 + 16i across c and −2.3 + 23i along c. Depending on the polarisation, it reflects 45% across c and 58% along c, a contrast of 13 points.", "The absorption of a small sphere of it in water has no strong, clear peak between 0.5 and 5 eV, but rises to 43 μm² per μm³ by 5 eV. The sphere's plasmon needs ε₁ near −3.5 and a small ε₂.", "From 6.58 eV to 7.78 eV, ε₁ is negative for one polarisation and positive for another, and that is the widest of several such stretches. But to count as hyperbolic it has to be larger in size than ε₂ in both, and no such range is 0.05 eV wide. Within that stretch it comes nearest at 6.82 eV, where ε is −0.81 + 8.3i across c and 0.84 + 8.1i along c.", "The remaining notes are on the crystal's structure and ground state.", "The crystal lies 50 meV per atom above another structure of this formula, a measured one (COD 1522279) in space group Pnma."]}, "run_times": {"this_property": ["r²SCAN single point with independent-particle optics (9 atoms, 539 k-points, 147 bands, k·p interpolation between the k-points): 3.2 min on 4 vCPUs (Intel Xeon)."]}}